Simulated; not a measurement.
{"film": "amorphous Ga–Zn oxide (Ga:Zn = 5:1)", "defect": "one added H", "method": "Plane-wave PAW DFT in VASP 6.6.1, with the potentials In_d, Ga_d_GW, Zn, O and H, at 450 eV, in a periodic amorphous cell of about 72 metal atoms, made self-consistent at the one k-point (¼, ¼, ¼). Each run begins with a rough one in PBEsol, which in a charged cell gives a BRMIX warning, as it starts from neutral atoms. Every run is a single point at a structure that r²SCAN relaxed in our DFT code, in a cell that a learned potential had quenched. A defect's structure is a minimum from a search about one site. It needn't be the lowest there, nor its charge the stable one. The cell has one defect for about 100 O, and a uniform background cancels any charge. Its O are matched to the perfect film's by the least movement, which also names any vacant site, and a distance from the defect is from the nearest of that site and its H. r²SCAN and LAK are meta-GGAs, and HSE06 is a screened hybrid. A shift is a core electron's binding energy, as XPS sees it, less its element's mean in the perfect cell. An initial-state shift has no hole, and is that of the depth of r²SCAN's 1s level, for the metals too. A shift with the hole comes from the cost in total energy of taking an electron from one atom's O 1s, In 3d, Ga 2p or Zn 2p shell and out of the cell, while the valence electrons relax, without spin, and the atoms and the other core electrons are held. That cost less the 1s level's depth is set against its mean over eight O, or two atoms of that metal, drawn at random from the perfect cell, and the difference is added to the initial-state shift. A defect's cell is aligned with the perfect one on the levels of the half of the atoms that lie furthest from the defect. The atoms described are any hydroxyl's O, the nearest metal to any H on metal and, where electrons are trapped, the nearby metal or pair of metals whose spheres gain most s electrons in r²SCAN. Beside an H, those must also match the metals that hold the electrons in our DFT code. If that leaves no O or no metal, the most changed one is added, which is that within 4 Å whose 1s level the defect moves most, up or down. In, Ga and Zn count as bonded to O within 2.65, 2.35 and 2.5 Å, and to H within 2.45, 2.2 and 2.25, and H to O within 1.3.", "film's_making": "The film is modelled by 8 cubic, periodic and stoichiometric cells of 174 atoms, with no surface and no hydrogen of their own. A learned potential cooled each from a melt, at 10 K/ps from 1,900 to 700 K, at no pressure. r²SCAN relaxed the cells to zero pressure, though a cube keeps a shear stress of about 1 GPa, and aged them: it put a vacancy (neutral, and +2) or a proton at each O, or a hydride beside each metal atom, relaxed, undid that and relaxed again, and kept any form that was over 0.04 eV lower with no O–O or metal–metal bond. A wider search can still find lower ones. A sputtered or ALD film isn't made so, and its structure may differ.", "known_errors": "An initial-state shift can have the wrong sign beside a defect: in our first 450 or so defects, r²SCAN's hole added 0.4 to 1.0 eV at a hydroxyl, and took 0.3 to 1.0 eV from a metal with trapped electrons, 0.2 ± 0.1 from a hydride's metal and 0.1 ± 0.2 from an O beside a vacancy. Beside a charged defect that was alone, with no free carriers, the shifts would be roughly 0.2 eV higher for each positive charge and lower for each negative one, which can be 100% of them, and that isn't added. The few drawn atoms leave the zero of the shifts with a hole unsure by about 0.04 eV, or 8% of a shift of 0.5 eV. In five defects' cells, a cutoff of 600 eV or four k-points moved r²SCAN's shifts by at most 0.01 eV, or 2% of their mean size. Between gases, such shifts were within about 5% of those of PySCF with all electrons, though each metal had only two or three gases. No larger cell was tried, and no second code has repeated a film.", "lab_check": "Against hydroxyls' measured O 1s shifts in eight crystalline hydroxides and oxyhydroxides, r²SCAN's were 14% (0.16 eV) off on average, mostly too small, which passes our bar of 25%. LAK's and HSE06's were 12% off. In amorphous InGaZnO₄, ZnGa₂O₄ and ZnAl₂O₄, seven separations of O 1s from a metal's line, less the same in that metal's own oxide, were 92% (0.23 eV) off in r²SCAN, which misses that bar, though the sources themselves scatter by 0.1 to 0.3 eV. The shifts of metal–metal bonds in GaSe and InSe had the right sign and were 33% too small, but are too few for a test. No shift at a vacancy or a hydride was checked.", "series": "XPS shifts: added H atoms in amorphous Ga–Zn oxide (Ga:Zn = 5:1)", "cell": {"name": "cell 6, site 129", "atoms_with_no_defect": "Ga60 Zn12 O102", "side_Å": 12.78, "film's_density_g/cm³": 5.2}, "charge": "−1", "hydrogen_is": "H on metal", "atoms_within_4_Å_of_the_defect_or_described_below,_by_their_numbers_in_this_cell,_xyz_in_Å": "H 174: 0.00 0.00 0.00; Zn 70: 0.27 1.46 -0.64; Ga 32: -1.13 -1.06 -0.80; O 78: 0.32 -1.25 -1.97; O 167: -1.96 -1.11 0.86; O 129: -0.29 2.44 0.98; O 158: 0.81 -1.64 2.20; Ga 40: 2.04 -1.63 -1.45; O 144: -2.49 -0.11 -1.74; Ga 1: -1.04 -1.83 2.23; O 147: 2.10 2.13 -0.70; O 173: -0.43 2.14 -2.32; O 146: 3.24 -0.52 -0.56; O 115: -1.27 -3.09 -1.05; Ga 37: -2.01 2.59 1.51; Zn 71: 1.52 2.98 1.55; O 139: 2.28 -3.05 -0.28; O 99: 1.99 1.56 2.91; Ga 26: 2.05 -2.91 1.55; Ga 55: -3.78 0.85 -0.75; Ga 45: 3.58 1.24 -1.17", "about_this_form": ["This form came from a search for H on metal, which usually isn't the lowest at this charge: in r²SCAN a hydroxyl beside a metal–metal bond is often lower."], "atoms": [{"line": "O 1s of atom 78", "is": "the most changed O within 4 Å", "neighbours_(and_how_many_O_each_metal_has)": "Ga at 1.83 Å (4 O), Ga at 1.88 Å (4 O), Ga at 1.99 Å (6 O)", "from_the_defect_Å": 2.36, "in_the_perfect_film": "Ga at 1.84 Å (4 O), Ga at 1.84 Å (4 O), Zn at 2.02 Å (4 O)", "moved_from_there_Å": 1.04, "initial-state_shift_in_r²SCAN_eV": -0.41, "of_which_the_change_from_the_perfect_film_eV": -0.8, "shift_with_the_hole_eV": {"r²SCAN": -0.42, "LAK": -0.44, "HSE06": -0.41}}, {"line": "Zn 2p of atom 70", "is": "the nearest metal to an H on metal", "neighbours": "O at 1.95, 1.95 and 1.97 Å; H at 1.61 Å; nearest metal Ga at 2.89 Å", "from_the_defect_Å": 1.61, "in_the_perfect_film": "O at 1.95, 1.95, 1.96 and 2.02 Å; nearest metal Zn at 2.98 Å", "moved_from_there_Å": 0.17, "initial-state_shift_in_r²SCAN_eV": 0.15, "of_which_the_change_from_the_perfect_film_eV": 0.32, "shift_with_the_hole_eV": {"r²SCAN": -0.28, "LAK": -0.36, "HSE06": -0.3}}], "other_atoms_within_4_Å": {"columns": "the atom (and its neighbours), its distance from the defect in Å, its initial-state shift in r²SCAN, and the change in that from the perfect film, in eV", "rows": ["Ga 32 (4 O and 1 H, was 4 O) 1.75 0.11 -0.27", "O 167 (Ga3) 2.41 -0.48 -0.35", "O 129 (GaZn2) 2.65 -0.77 -0.19", "O 158 (Ga3) 2.86 0.70 0.02", "Ga 40 (4 O) 2.98 0.25 -0.15", "O 144 (Ga3) 3.04 0.52 -0.24", "Ga 1 (4 O) 3.06 0.12 -0.09", "O 147 (GaZn3) 3.07 -0.40 -0.07", "O 173 (Ga2Zn) 3.19 -0.52 0.00", "O 146 (Ga3) 3.33 0.61 0.11", "O 115 (Ga3) 3.51 0.58 -0.65", "Ga 37 (4 O) 3.61 -0.16 0.05", "Zn 71 (5 O) 3.69 -0.09 -0.08", "O 139 (Ga3) 3.82 0.63 0.01", "O 99 (Ga2Zn) 3.86 -0.54 0.04", "Ga 26 (4 O) 3.88 -0.04 0.06", "Ga 55 (4 O) 3.94 0.11 -0.02", "Ga 45 (4 O) 3.96 0.08 0.03"]}, "initial-state_shifts_in_r²SCAN_of_the_cell's_102_O": {"mean_change_from_the_perfect_film_of_the_11_within_4_Å_eV": -0.19, "greatest_eV": {"here": 1.01, "at_the_same_sites_in_the_perfect_film": 1.24}, "number_over_+0.8_eV": {"here": 4, "at_the_same_sites_in_the_perfect_film": 4}}, "rough_addition_to_the_shifts_beside_the_defect_if_it_were_alone,_with_no_background_or_free_carriers,_as_a_point_charge_in_the_film's_calculated_static_permittivity_eV": -0.24, "mean_seconds_for_one_hole_on_16_vCPUs,_with_the_last_two_starting_from_r²SCAN's_orbitals": {"the start in PBEsol": 376, "r²SCAN": 389, "LAK": 417, "HSE06": 3442}, "run_times": ["r²SCAN ground state, with core levels and field gradients, in VASP, 2 runs (174 to 175 atoms): 408 to 595 s each on 16 vCPUs (AMD EPYC).", "single points with a core hole in r²SCAN, then LAK, then HSE06, in VASP, 2 runs (175 atoms): 4,060 to 5,194 s each on 16 vCPUs (AMD EPYC).", "LAK ground state, with core levels and field gradients, in VASP (175 atoms): 639 s on 16 vCPUs (AMD EPYC).", "HSE06 ground state, with core levels and field gradients, in VASP (175 atoms): 3,496 s on 16 vCPUs (AMD EPYC)."]}